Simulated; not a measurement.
{"material": "amorphous Si₈₉La₁₁ oxynitride with 6% N", "family": "silicate glasses and oxynitrides", "design": {"base": "Si", "second": "La", "second_percent": 11, "third": null, "third_percent": 0, "fourth": null, "fourth_percent": 0, "nitrogen": 6}, "nominal_atomic_percent": {"La": 3.81, "N": 3.92, "O": 61.46, "Si": 30.81}, "method": "The learned potential PET-MAD-S 1.6 cooled 6 melts of about 101 atoms (starting temperature 4000 to 4500 K) at 88 to 98 K/ps, with its pressure corrected to DFT's, to 45% of their starting temperature, and then to 300 K in a few ps. r²SCAN+rVV10 then relaxed each glass's atoms and volume at 0 K. Springs kept the hot anions from pairing. So fast a quench leaves more disorder than a real glass has, and the composition may really crystallise or unmix. VASP then calculated the cells in r²SCAN+rVV10 at one k-point, without spin. A cell counts as relaxed if no force is over 0.15 eV/Å. A learned potential proposes how the ions follow a strain or a field, and directions in which it slides are pinned. That can leave one cell's modulus a fifth too high. The moduli are Voigt's averages, an upper bound. Neighbours are counted within 1.32 times the cation's usual distance to its three nearest anions, and their means are over the cations. The mean bond length averages each kind of bond's median. The formation energy is from the elements' crystals and molecules, whose runs had their own cutoff and k-meshes, with no correction. ε∞ and the Born charges are plain r²SCAN's. The spectrum is VASP's r²SCAN+U, with a U of 3 eV on La's 4f shell, in Dudarev's form. It is of independent electrons on a 2×2×2 mesh, with the empty bands raised by HSE06's shift from r²SCAN+U's levels. Tauc's line is fitted where α is 30,000 to 200,000 per cm, and no gap is given where it ends well below the cells' lowest transitions. The index is at 633 nm, from ε∞ in a finite field, with that spectrum's dispersion.", "check_against_measurements": {"summary": "Against measurements on dense films and bulk glasses of oxides and oxynitrides, this method's mean error, and its root-mean-square error in a change, were: density 1% low and 5% (45 cases); Young's modulus 18% low and 21% (29 cases); index 1% high and 3% (34 cases); dielectric constant κ 3% low and 37% (76 cases); Tauc gap 13% low and 23% (31 cases, and 1 with no value). Over amorphous materials of all sorts, they were 1% high and 2% for 50 bond lengths, and 1% high and 13% for 53 coordination numbers. No formation energy or thermal conductivity was compared. Those cases had no U on La, so the Tauc gap and the index with it haven't been compared with measurements.", "properties": {"density": {"bar": "met", "least_change_taken_as_resolved": "12%"}, "Young's modulus": {"bar": "missed, with an error in a change of 21% (23% among films), against a bar of 11% and 64% for predicting no change", "least_change_taken_as_resolved": "26%"}, "refractive index": {"bar": "missed, with an error in a change of 4.1% among films, against a bar of 3.5% and 19% for predicting no change", "least_change_taken_as_resolved": "7%"}, "dielectric constant κ": {"bar": "missed, with an error in a change of 37% (45% among films), against a bar of 15% and 90% for predicting no change", "least_change_taken_as_resolved": "45%"}, "Tauc gap": {"bar": "missed, with an error in a change of 23%, against a bar of 9% and 39% for predicting no change", "least_change_taken_as_resolved": "26%"}, "mean bond length": {"bar": "missed, with an error in a change of 2.7% among films, against a bar of 2% and 22% for predicting no change", "least_change_taken_as_resolved": "4%"}, "mean coordination number": {"bar": "missed, with an error in a change of 13% (15% among films), against a bar of 10% and 69% for predicting no change", "least_change_taken_as_resolved": "17%"}}}, "density_g_per_cm3": {"mean": 2.865, "standard_error": 0.025, "cells": 6}, "youngs_modulus_gpa": {"mean": 76.918, "standard_error": 2.822, "cells": 6}, "refractive_index": {"mean": 1.591, "standard_error": 0.004, "cells": 4}, "static_dielectric_constant": {"mean": 6.187, "standard_error": 0.133, "cells": 4}, "tauc_gap_ev": {"mean": 6.205, "standard_error": 0.066, "cells": 4}, "mean_coordination": {"mean": 4.248, "standard_error": 0.029, "cells": 6}, "mean_bond_length_angstrom": {"mean": 1.778, "standard_error": 0.012, "cells": 6}, "formation_energy_ev_per_atom": {"mean": -2.923, "standard_error": 0.004, "cells": 6}, "reuss_lower_bound_on_youngs_modulus_gpa": 69.607, "neighbours": {"La": {"N": {"number": 0.5, "median_distance_angstrom": 2.68}, "O": {"number": 5.625, "median_distance_angstrom": 2.515}}, "N": {"La": {"number": 0.5, "median_distance_angstrom": 2.68}, "Si": {"number": 2.5, "median_distance_angstrom": 1.71}}, "O": {"La": {"number": 0.363, "median_distance_angstrom": 2.515}, "Si": {"number": 1.841, "median_distance_angstrom": 1.624}}, "Si": {"N": {"number": 0.323, "median_distance_angstrom": 1.71}, "O": {"number": 3.683, "median_distance_angstrom": 1.624}}}, "spectrum": {"note": "Near and below the gap it includes the defect states that so fast a quench leaves.", "photon_energy_ev": [5.2, 5.7, 6.2, 6.7, 7.2, 7.7, 8.2, 8.7, 9.2], "epsilon_2": [0.003, 0.016, 0.065, 0.129, 0.214, 0.471, 0.738, 1.164, 1.404]}, "notes_on_the_results": {"remarks": ["HSE06's highest filled and lowest empty levels at Γ, which may be a defect's, lie 5.05, 5.56, 4.21, 5.17 eV apart in the cells. It puts the six levels on each side of the gap 1.10 eV further apart, on average, than r²SCAN+U does.", "Tauc's line is fitted to the cells' mean r²SCAN+U spectrum of independent electrons, raised by that much, where α is 30,000 to 200,000 cm⁻¹. α first reaches 10,000 cm⁻¹ at 6.20 eV and 100,000 cm⁻¹ at 7.75 eV.", "The cells' own indices are 1.599, 1.595, 1.579, 1.593, and those cells' mean density is 2.895 g/cm³."]}, "run_times": ["melt and quench on the learned potential PET-MAD-S 1.6 (with VASP's single points, to correct its pressure), 6 runs (101 atoms): 3,237 to 3,638 s each on 4 vCPUs (Intel Xeon).", "r²SCAN+rVV10 relaxation in VASP, 6 runs (101 atoms): 338 to 3,074 s each on 16 vCPUs (AMD EPYC, Intel Xeon).", "r²SCAN response to a field in VASP, 4 runs (101 atoms): 964 to 1,842 s each on 16 vCPUs (AMD EPYC, Intel Xeon).", "r²SCAN response to a field in VASP (again, by damped steps, as the Born charges had missed their sum rule) (101 atoms): 2,418 s on 16 vCPUs (AMD EPYC).", "r²SCAN+rVV10 force constants in VASP, 4 runs (101 atoms): 484 to 1,124 s each on 16 vCPUs (AMD EPYC).", "r²SCAN+rVV10 elastic constants in VASP, 6 runs (101 atoms): 794 to 1,490 s each on 16 vCPUs (AMD EPYC, Intel Xeon).", "HSE06 levels in VASP, 4 runs (101 atoms): 218 to 329 s each on 16 vCPUs (AMD EPYC).", "r²SCAN+U levels in VASP, 4 runs (101 atoms): 132 to 204 s each on 4 vCPUs (AMD EPYC, Intel Xeon).", "r²SCAN+U optical spectrum in VASP, 4 runs (101 atoms): 551 to 988 s each on 16 vCPUs (AMD EPYC)."]}